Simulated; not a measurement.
{"material": "amorphous Al₀.₇Si₀.₃O₁.₆₅ on InAlAs₂", "family": "amorphous insulators on silicon, germanium and other cubic channels", "design": {"channel": "InAlAs2", "host": "Al", "guest": "Si", "share": 0.3, "nitrogen": 0}, "what": "one cell of amorphous Al₀.₇Si₀.₃O₁.₆₅", "formula": "Al32O76Si14", "method": "Quenched from the melt with the learned potential PET-MAD, which also gave the vibrations, and relaxed with its cell in r²SCAN (our DFT code). The gap with vibrations is from one snapshot, so its difference from the gap at rest is noisy. A gap is at Γ. It passes over one filled level for every 20 anions, and up to as many empty ones that are spread over fewer than ten atoms. Our DFT code is version 0.2.0, and VASP is version 6.6.1, in our patched build r10. PET-MAD gives forces in two ways, as the gradient of its energy and by a quicker direct prediction, which needn't agree with it. This cell was quenched with the gradient, and the glasses in the method's own check against measurements with the direct forces. The optical permittivity is from r²SCAN in VASP.", "check_against_measurements": {"summary": "This method failed its check, against internal photoemission from one group on 12 channels and photoemission from seven groups on silicon. Between channels, a change in the insulator's conduction edge over the channel's valence edge was 0.68 eV off (root mean square), where 0.5 was allowed and predicting no change gives 0.70. A change of insulator was 0.69 eV off for electrons, against 0.64, and 0.87 for holes, against 0.92. Without silica, both were about twice as far off as predicting no change. Against internal photoemission, the conduction edges of insulators other than silica lay 0.5 eV too low on silicon, on average, and 0.5 eV too high on germanium. Barriers for holes were 0.7 eV too high on average, and Al₂O₃'s and HfO₂'s on silicon 0.9 to 2.3 eV too high. Nine of the alloy channels weren't compared, SiGe among them. The channel's gap, which the barrier for electrons subtracts, is unchecked, as are the density, the permittivity and the bonds.", "properties": {}}, "caveats": ["By our own rule, a cell is partly crystallised if its cations' strongest Bragg peak is over half a perfect crystal's. Glassy ones have 0.15 to 0.4 of it, and some lie between.", "The hybrid's gaps of these glasses can miss those of real films by about 2 eV either way. Silica's is 9.9 eV against a measured 8.9 (Afanas'ev and Stesmans, 2000)."], "quench_ps": 14.1, "partly_crystallised": false, "density_g_cm3": 2.536, "optical_permittivity_zz": 2.393, "gap_ev": {"r2scan": 4.45, "hse06": 5.548, "dielectric_dependent_pbe0": 7.998, "dielectric_dependent_pbe0_with_vibrations": 7.659}, "cations": {"Al": {"anions_around": 4.156, "median_bond_angstrom": 1.778}, "Si": {"anions_around": 4.0, "median_bond_angstrom": 1.618}}, "largest_force_left_ev_angstrom": 0.02, "structure_from_learned_potential": {"lattice_angstrom": [[11.776, 0.0, 0.0], [0.0, 11.776, 0.0], [0.0, 0.0, 11.776]], "sites_fractional": [["O", 0.2786, 0.4544, 0.1216], ["O", 0.2098, 0.3904, 0.5677], ["O", 0.404, 0.4753, 0.4491], ["O", 0.623, 0.4394, 0.3072], ["Al", 0.553, 0.4891, 0.4339], ["O", 0.4858, 0.6961, 0.9881], ["Al", 0.1979, 0.2407, 0.6118], ["O", 0.7769, 0.0879, 0.8501], ["Al", 0.3683, 0.22, 0.7973], ["O", 0.5667, 0.8395, 0.5008], ["O", 0.6638, 0.7916, 0.3014], ["O", 0.5753, 0.5259, 0.8071], ["Al", 0.8331, 0.7815, 0.8761], ["O", 0.2602, 0.8724, 0.0662], ["Al", 0.3591, 0.656, 0.9356], ["O", 0.2472, 0.0661, 0.9348], ["Al", 0.576, 0.3296, 0.2124], ["Al", 0.3685, 0.3948, 0.5789], ["Al", 0.1605, 0.0604, 0.8112], ["Al", 0.4289, 0.8732, 0.5357], ["Si", 0.6148, 0.7276, 0.0143], ["O", 0.0197, 0.3844, 0.4453], ["Si", 0.9545, 0.3357, 0.7246], ["Al", 0.0646, 0.0815, 0.4172], ["O", 0.9945, 0.0308, 0.1184], ["Al", 0.3221, 0.1217, 0.4663], ["Si", 0.8123, 0.3011, 0.1172], ["O", 0.1552, 0.5708, 0.4584], ["Al", 0.8626, 0.6275, 0.4489], ["O", 0.9876, 0.4676, 0.7473], ["O", 0.9393, 0.2688, 0.1369], ["Al", 0.2093, 0.2495, 0.2723], ["O", 0.7027, 0.7261, 0.9073], ["O", 0.3107, 0.7121, 0.802], ["O", 0.4186, 0.887, 0.6825], ["O", 0.2276, 0.1863, 0.7477], ["Si", 0.908, 0.5764, 0.7167], ["Al", 0.3771, 0.625, 0.4043], ["O", 0.3724, 0.9895, 0.471], ["O", 0.5354, 0.6372, 0.4053], ["O", 0.0998, 0.582, 0.2042], ["O", 0.3508, 0.2416, 0.5493], ["Si", 0.6951, 0.4688, 0.8164], ["Al", 0.184, 0.8024, 0.7759], ["O", 0.023, 0.071, 0.8579], ["O", 0.7752, 0.5209, 0.7033], ["O", 0.5003, 0.3698, 0.0998], ["O", 0.0823, 0.1709, 0.3003], ["O", 0.3793, 0.0876, 0.0976], ["O", 0.3138, 0.6245, 0.2716], ["O", 0.0613, 0.7802, 0.1153], ["Al", 0.2797, 0.1759, 0.0271], ["Si", 0.2327, 0.5723, 0.1737], ["O", 0.7488, 0.2629, 0.0072], ["O", 0.9355, 0.137, 0.4759], ["O", 0.162, 0.7132, 0.6489], ["O", 0.7137, 0.1397, 0.41], ["O", 0.6006, 0.4226, 0.5549], ["O", 0.911, 0.6804, 0.7993], ["Si", 0.4741, 0.9658, 0.78], ["Si", 0.6762, 0.136, 0.2814], ["Al", 0.3798, 0.4062, 0.0252], ["Si", 0.1697, 0.7788, 0.0318], ["O", 0.7983, 0.4774, 0.4469], ["Si", 0.7813, 0.557, 0.0497], ["O", 0.1204, 0.7816, 0.906], ["Al", 0.4396, 0.4801, 0.7807], ["O", 0.3729, 0.5389, 0.6601], ["O", 0.3218, 0.1588, 0.3164], ["O", 0.7071, 0.0266, 0.2116], ["O", 0.9132, 0.2786, 0.8362], ["O", 0.8426, 0.9237, 0.437], ["O", 0.89, 0.8807, 0.9812], ["O", 0.8335, 0.9035, 0.7803], ["O", 0.7729, 0.4947, 0.9271], ["O", 0.3454, 0.2792, 0.9432], ["Al", 0.3469, 0.9698, 0.003], ["Al", 0.0773, 0.6696, 0.5352], ["Al", 0.7702, 0.4883, 0.2973], ["Al", 0.9047, 0.9996, 0.8864], ["O", 0.4371, 0.9196, 0.9032], ["O", 0.9154, 0.8193, 0.2453], ["O", 0.1823, 0.9394, 0.7349], ["Al", 0.619, 0.9003, 0.213], ["Si", 0.6293, 0.7484, 0.424], ["O", 0.2458, 0.6578, 0.0483], ["Al", 0.0382, 0.1618, 0.1558], ["O", 0.0569, 0.9412, 0.3812], ["O", 0.4507, 0.1019, 0.7769], ["Al", 0.974, 0.6637, 0.1905], ["O", 0.6279, 0.845, 0.0784], ["O", 0.1721, 0.1334, 0.506], ["O", 0.5431, 0.1876, 0.2646], ["Al", 0.9582, 0.2761, 0.5185], ["Si", 0.148, 0.4337, 0.447], ["O", 0.7933, 0.4426, 0.1455], ["Al", 0.7431, 0.4269, 0.578], ["O", 0.666, 0.6161, 0.0911], ["O", 0.3547, 0.7292, 0.5164], ["Si", 0.7352, 0.998, 0.7454], ["O", 0.9447, 0.6047, 0.5851], ["O", 0.6919, 0.3349, 0.7901], ["O", 0.4897, 0.9545, 0.2547], ["O", 0.3725, 0.507, 0.9116], ["Al", 0.4286, 0.082, 0.239], ["O", 0.7596, 0.0577, 0.6281], ["O", 0.7253, 0.2602, 0.2211], ["O", 0.9811, 0.7402, 0.4387], ["Al", 0.804, 0.0546, 0.4897], ["O", 0.7364, 0.6896, 0.4866], ["O", 0.6123, 0.9504, 0.767], ["Al", 0.7752, 0.2382, 0.8664], ["Al", 0.9572, 0.8922, 0.1164], ["O", 0.1785, 0.2221, 0.1238], ["O", 0.4099, 0.3456, 0.7266], ["O", 0.8735, 0.5984, 0.2961], ["Si", 0.946, 0.8622, 0.3753], ["O", 0.855, 0.3303, 0.6161], ["O", 0.893, 0.6308, 0.0666], ["O", 0.0452, 0.2659, 0.6462], ["O", 0.2122, 0.3779, 0.3407], ["Al", 0.3143, 0.6742, 0.6529]]}, "structure_after_r2scan": {"lattice_angstrom": [[11.841, -0.109, -0.173], [-0.109, 11.63, -0.072], [-0.173, -0.072, 11.761]], "sites_fractional": [["O", 0.2796, 0.4517, 0.1191], ["O", 0.2073, 0.396, 0.5684], ["O", 0.4034, 0.4778, 0.4512], ["O", 0.6228, 0.4423, 0.308], ["Al", 0.5518, 0.4894, 0.4342], ["O", 0.4865, 0.7011, 0.9945], ["Al", 0.1962, 0.2443, 0.611], ["O", 0.7749, 0.0824, 0.8503], ["Al", 0.366, 0.2225, 0.7935], ["O", 0.5742, 0.8418, 0.5032], ["O", 0.6613, 0.7929, 0.3018], ["O", 0.5795, 0.5244, 0.8079], ["Al", 0.8288, 0.7758, 0.8744], ["O", 0.2647, 0.8719, 0.066], ["Al", 0.3575, 0.6599, 0.9438], ["O", 0.2421, 0.0655, 0.935], ["Al", 0.5775, 0.3313, 0.2112], ["Al", 0.3651, 0.4045, 0.5814], ["Al", 0.1577, 0.0599, 0.8079], ["Al", 0.4357, 0.8735, 0.529], ["Si", 0.618, 0.7274, 0.0152], ["O", 0.0183, 0.3808, 0.4419], ["Si", 0.9544, 0.3308, 0.7272], ["Al", 0.0629, 0.0829, 0.4149], ["O", 0.99, 0.0303, 0.111], ["Al", 0.3235, 0.1262, 0.4683], ["Si", 0.8104, 0.2993, 0.1188], ["O", 0.1496, 0.5735, 0.454], ["Al", 0.8657, 0.6254, 0.4521], ["O", 0.9881, 0.4647, 0.7524], ["O", 0.9376, 0.2698, 0.1385], ["Al", 0.2097, 0.2492, 0.2718], ["O", 0.6987, 0.7222, 0.9054], ["O", 0.3087, 0.7184, 0.814], ["O", 0.4153, 0.8645, 0.6798], ["O", 0.224, 0.1885, 0.747], ["Si", 0.9103, 0.5732, 0.7185], ["Al", 0.3778, 0.6264, 0.4046], ["O", 0.386, 0.9989, 0.4773], ["O", 0.5351, 0.6384, 0.4058], ["O", 0.1, 0.5755, 0.201], ["O", 0.3479, 0.2489, 0.5519], ["Si", 0.6965, 0.4647, 0.8144], ["Al", 0.1815, 0.8001, 0.7812], ["O", 0.0195, 0.064, 0.846], ["O", 0.777, 0.5165, 0.7031], ["O", 0.5013, 0.3705, 0.0978], ["O", 0.0827, 0.1696, 0.2975], ["O", 0.378, 0.0933, 0.0974], ["O", 0.3139, 0.6247, 0.271], ["O", 0.0653, 0.781, 0.12], ["Al", 0.2765, 0.1791, 0.0262], ["Si", 0.2317, 0.5692, 0.1724], ["O", 0.7457, 0.2565, 0.0081], ["O", 0.9358, 0.1353, 0.4738], ["O", 0.1721, 0.7182, 0.6486], ["O", 0.7136, 0.1433, 0.416], ["O", 0.602, 0.4201, 0.5524], ["O", 0.9115, 0.678, 0.8027], ["Si", 0.4667, 0.9618, 0.7759], ["Si", 0.6759, 0.1392, 0.2861], ["Al", 0.3808, 0.4082, 0.0234], ["Si", 0.169, 0.7789, 0.0341], ["O", 0.8021, 0.4724, 0.4488], ["Si", 0.7813, 0.5549, 0.0506], ["O", 0.1152, 0.7826, 0.9084], ["Al", 0.4398, 0.4911, 0.7828], ["O", 0.3794, 0.5569, 0.6624], ["O", 0.3225, 0.1593, 0.3172], ["O", 0.7081, 0.0297, 0.2161], ["O", 0.9125, 0.2737, 0.8379], ["O", 0.8426, 0.922, 0.4328], ["O", 0.8902, 0.875, 0.9784], ["O", 0.8242, 0.8961, 0.7782], ["O", 0.7747, 0.4905, 0.9277], ["O", 0.3444, 0.2791, 0.9405], ["Al", 0.3455, 0.973, 0.0011], ["Al", 0.0817, 0.6715, 0.5382], ["Al", 0.7715, 0.485, 0.2995], ["Al", 0.9027, 0.995, 0.885], ["O", 0.4355, 0.9242, 0.9019], ["O", 0.9159, 0.8144, 0.2436], ["O", 0.188, 0.9374, 0.7362], ["Al", 0.6198, 0.9019, 0.2122], ["Si", 0.632, 0.7486, 0.4242], ["O", 0.2432, 0.6567, 0.0501], ["Al", 0.0361, 0.1626, 0.1529], ["O", 0.0567, 0.9409, 0.3785], ["O", 0.4371, 0.097, 0.7637], ["Al", 0.9768, 0.6594, 0.1938], ["O", 0.6394, 0.8475, 0.078], ["O", 0.1737, 0.1331, 0.5047], ["O", 0.5442, 0.1903, 0.2662], ["Al", 0.9552, 0.2767, 0.5183], ["Si", 0.145, 0.4351, 0.4452], ["O", 0.7904, 0.4416, 0.1461], ["Al", 0.7436, 0.4217, 0.5764], ["O", 0.6679, 0.6146, 0.0897], ["O", 0.3566, 0.7355, 0.5092], ["Si", 0.7301, 0.9932, 0.7425], ["O", 0.9492, 0.6039, 0.5892], ["O", 0.6913, 0.3288, 0.7881], ["O", 0.4902, 0.9554, 0.2489], ["O", 0.3754, 0.5115, 0.9141], ["Al", 0.428, 0.0836, 0.2396], ["O", 0.7606, 0.052, 0.6271], ["O", 0.7269, 0.2627, 0.2252], ["O", 0.981, 0.7415, 0.4438], ["Al", 0.8048, 0.0524, 0.4898], ["O", 0.7393, 0.687, 0.4841], ["O", 0.6034, 0.9528, 0.7583], ["Al", 0.7746, 0.2344, 0.8674], ["Al", 0.9572, 0.8876, 0.1152], ["O", 0.1762, 0.2224, 0.122], ["O", 0.4051, 0.3543, 0.729], ["O", 0.8778, 0.5941, 0.2994], ["Si", 0.9455, 0.8603, 0.3747], ["O", 0.8539, 0.3252, 0.6168], ["O", 0.8936, 0.6297, 0.0689], ["O", 0.0445, 0.2664, 0.6464], ["O", 0.2102, 0.3794, 0.3408], ["Al", 0.3329, 0.7031, 0.6595]]}, "run_times": ["r²SCAN and HSE06 on the channel's crystal in our DFT code (8 atoms): 322 s on 16 vCPUs (Intel Xeon).", "melt and quench of the insulator on the channel with PET-MAD, 10 runs (267 atoms): 872 to 1,167 s each on 16 vCPUs (AMD EPYC, Intel Xeon).", "r²SCAN relaxation of the stack in our DFT code, 10 runs (267 atoms): 198 to 991 s each on 16 vCPUs (AMD EPYC, Intel Xeon).", "melt, quench and vibrations of the glass with PET-MAD, on its energy's gradient, 6 runs (122 atoms): 3,114 to 6,176 s each on 4 vCPUs (AMD EPYC, Intel Xeon).", "r²SCAN relaxation of the glass in our DFT code, 6 runs (122 atoms): 150 to 490 s each on 16 vCPUs (AMD EPYC, Intel Xeon).", "levels of the glass in our DFT code, once with HSE06 and twice with dielectric-dependent PBE0, 6 runs (122 atoms): 171 to 415 s each on 16 vCPUs (AMD EPYC, Intel Xeon)."]}